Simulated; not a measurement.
{"formula": "Cs3LaBi2O6", "space_group": "P-3m1", "property": "spin–orbit splittings at the band edges", "method": {"name": "r²SCAN with spin–orbit coupling", "program": "dft", "known_error": "In our tests on 11 semiconductors with no atom heavier than tellurium, r²SCAN's split-off energies were typically 5% under the measured ones (in Carrier and Wei, arXiv:cond-mat/0403409), while its gaps are usually too narrow, and its spin splittings have had only one test against measurement (Sakano et al., arXiv:1205.3005)."}, "notes": ["The bands, and so the gap, were made self-consistent with spin–orbit coupling, with no atom moved.", "The crystal has an inversion, which with time reversal keeps every level twofold, so no band's spins are split.", "The remaining notes are on the crystal's structure and ground state.", "Without spin–orbit coupling, a wide gap in r²SCAN+rVV10 of an oxide of Bi is typically within about 10% of the measured edge of absorption.", "With spin–orbit coupling a gap in r²SCAN+rVV10 is usually too narrow, so it needn't be nearer the real one than the gap without."], "structure": {"cell": {"a": 6.459, "c": 7.799}, "sites": [["Cs", "1a", 0, 0, 0], ["Cs", "2d", "1/3", "2/3", 0.3465], ["La", "1b", 0, 0, 0.5], ["Bi", "2d", "1/3", "2/3", 0.8124], ["O", "6i", 0.1737, 0.8263, 0.6834]], "relaxed_in": "r²SCAN+rVV10", "starting_structure": "a calculated one from the Alexandria database"}, "values": {"r²SCAN_gap_without_the_coupling_eV": 3.34, "r²SCAN_gap_with_the_coupling_eV": 3.17, "valence_top_at": "L", "conduction_bottom_at": "Γ", "valence_spin_splitting_meV": 0, "valence_spin_splitting_coefficient_α_eV_Å": 0, "conduction_spin_splitting_meV": 0, "conduction_spin_splitting_coefficient_α_eV_Å": 0}, "ground_state": {"method": "r²SCAN+rVV10", "program": "dft", "energy_above_hull_meV_per_atom": 0, "magnetic_order": "none"}, "notes_on_the_results": {"notes": ["Without the coupling, neither edge is a threefold level that lies clear of the other bands, so no split-off energy is given."]}, "run_times": {"this_property": ["r²SCAN single point, 2 runs (12 atoms): 7 s (36 k-points) and 14 s (144 k-points) on 4 vCPUs (Intel Xeon).", "r²SCAN single point with band energies, 3 runs (12 atoms, 36 k-points): from 6 s (bands at 19 k-points) to 40 s (bands at 55 k-points) on 4 vCPUs, summing to 71 s.", "r²SCAN single point with band energies (12 atoms, 36 k-points, bands at 77 k-points): 8 s on 16 vCPUs (AMD EPYC).", "r²SCAN+SOC single point with band energies (12 atoms, 36 k-points, with a search for the band edges over many further k-points): 16 s on 16 vCPUs (Intel Xeon).", "Together these used 13 vCPU-minutes."]}}